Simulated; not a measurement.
{"formula": "Y2Fe3Ni", "space_group": "R-3m", "property": "electric field gradients and quadrupole couplings", "method": {"name": "r²SCAN", "program": "our DFT code", "known_error": "In our tests on 74 crystals, none a known magnet or with a U, 83 quadrupole couplings lay typically 10% from the measured ones, but small ones can be far off, and in four salts with nearly degenerate d orbitals Fe's Mössbauer splittings were mostly 1.6 to 3 times too large."}, "notes": ["The gradients are for atoms at rest. Vzz is the tensor's principal value of largest size. A coupling is the size of eQVzz/h, for the isotope's tabulated quadrupole moment Q (Stone, IAEA, INDC(NDS)-0833, 2021).", "The gradient at Ni is less sure than the known error says. In our repeats of gradients over 0.3 × 10²¹ V/m² that passed our other checks, our DFT code's and VASP's sizes differed by over a quarter at 17 of 48 sites of Ni and 12 of 44 of Ir, against 4% of all others.", "The gradients are those of the magnetic state, whose order, uneven filling of the orbitals or slight distortion can give a site a gradient or an asymmetry that the structure's symmetry forbids. Where it makes a site's atoms differ, the largest is given. An NQR line leaves out the hyperfine field of that order, which would split it.", "The remaining notes are on the crystal's structure and ground state.", "r²SCAN puts the magnetic metals Cr, Fe and Co too low in energy beside many of their compounds, so one that has been made can seem unstable, most of all where that element is among its competing phases.", "r²SCAN can give a metal moments that are too large, or that the real one lacks, and can choose the wrong order."], "caution": "Some of these results are doubtful; see the notes after them.", "structure": {"cell": {"a": 5.151, "c": 12.874}, "sites": [["Y", "6c", 0, 0, 0.3753], ["Fe", "9d", 0.5, 0, 0.5], ["Ni", "3a", 0, 0, 0]], "relaxed_in": "r²SCAN", "starting_structure": "a guess, made by putting other elements into another crystal's structure, and relaxing or resizing it with learned potentials"}, "values": {"sites": {"Y": {"Vzz_1e21_V_per_m2": -3.28, "asymmetry": 0.0}, "Fe": {"Vzz_1e21_V_per_m2": -4.02, "asymmetry": 0.16}, "Ni": {"Vzz_1e21_V_per_m2": -2.17, "asymmetry": 0.0, "Vzz_axis": "along c", "isotope": "61Ni", "quadrupole_coupling_size_MHz": 8.49, "highest_NQR_line_MHz": 4.24}}}, "ground_state": {"method": "r²SCAN", "program": "our DFT code", "energy_above_hull_meV_per_atom": 80, "magnetic_order": "ferromagnetic"}, "notes_on_the_results": {"notes": ["By Löwdin's projections, Ni's d orbitals hold 8.78 electrons, and dxy + dx²−y² − (dxz + dyz)/2 − dz² is +0.08, with z along the axis of Vzz. These counts move charge from anions to cations, so they compare only between sites with like neighbours, and to about 0.03 electron. A positive imbalance makes Vzz more positive, but uneven p orbitals, which aren't counted, often outweigh it.", "At Y and Fe, a coarser mesh of k-points may change the gradient by up to a quarter, or by 0.04 × 10²¹ V/m² where it is small."]}, "run_times": {"this_property": ["Our DFT code, r²SCAN single point with electric field gradients, 2 runs (6 atoms, spin-polarised): 36 s (2,000 k-points) and 60 s (16×16×16 k-mesh) on 16 vCPUs (AMD EPYC).", "Our DFT code, r²SCAN single point (6 atoms, 1,024 k-points, spin-polarised): 54 s on 4 vCPUs (AMD EPYC).", "Together these used 29 vCPU-minutes."]}}